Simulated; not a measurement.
{"title": "the dangling bond of (*Si)(*SiH)₂Si• taking Cl from CH₃Cl, on Si(110), with one H on each top Si atom", "sort": "a dangling bond's halogenation", "process": "chemical etching, by neutral molecules or atoms in a vacuum, with no ions, light or solvent", "equation": "(*Si)(*SiH)₂Si• + CH₃Cl(g) → (*Si)(*SiH)₂SiCl + CH₃(g)", "notation": "A star marks an atom that is bound to the rest of the solid, a dot a dangling bond, and (g) one molecule or atom in the gas.", "surface": "Si(110), with one H on each top Si atom. On the reacting Si atom, H was taken off, which leaves a dangling bond.", "molecules": ["CH₃Cl, chloromethane"], "series": [{"series": "A dangling bond takes a halogen from a molecule (the surface: Si(110), with one H on each top Si atom; the site: 1; the atom's end groups: none; the atom's bonds to the solid: 3)", "what_changes": "the etchant", "here": "CH₃Cl"}, {"series": "A dangling bond takes a halogen from a molecule (the etchant: CH₃Cl; the atom's end groups: none; the atom's bonds to the solid: 3)", "what_changes": "the surface and its site", "here": "Si(110), with one H on each top Si atom; site 1; (*Si)(*SiH)₂Si"}], "method": {"slab": "The slab was cut from the bulk crystal, with 5 atomic layers and an H-capped back. The lowest layer and its H are held. For this record DFT relaxed all but the 24 held atoms of the slab's 83 (Si₆₀H₂₃), in a periodic cell of 11.53 by 10.87 Å at 90° (1.25 nm²) that is 27.5 Å high. The cell's sides and the held atoms' places were set beforehand, with our DFT code, another plane-wave PAW code.", "dft": "Plane-wave PAW DFT in VASP 6.6.1, with a cutoff of 500 eV, a 2×2 mesh of k-points shifted from Γ by 0.5 and 0.5 of a step, Gaussian smearing of 0.01 eV and a dipole correction. Each gas is one molecule in a box, at the same cutoff. The PAW datasets are VASP's C_GW_new, Cl_h, H_GW and Si, whose projectors are applied in real space on slabs. Structures were converged on r²SCAN+rVV10's own forces, to 0.03 eV/Å unless a doubt says otherwise, by our optimiser, in which a learned potential only chooses the next point. Each energy is then a single point from a fresh start, with its total moment held at a whole number. Where a closed shell on a slab had orbitals that polarise easily, or a narrow gap, a start with opposed moments was tried too, and a triplet if that won, if the gap was narrow or, in r²SCAN+rVV10, if one atom had filled and empty levels close together. A molecule with a small gap was tried at other total moments. Other methods began from r²SCAN+rVV10's moments, and on a slab kept an open shell's total. The lowest state is given, and that search can miss a lower one. The values in HSE06-D3(BJ), rev-vdW-DF2 and RPBE are such single points on r²SCAN+rVV10's structures, and not those methods' own minima or saddles. RPBE has no dispersion term, so can put a state that dispersion binds, as it does a large adsorbed molecule, far too high. Short launches in RPBE start each run, seed its spins, and print the charges of r²SCAN+rVV10's orbitals, which they then hold still. Their energies and forces, of which VASP can warn, aren't used. HSE06's exact exchange is on VASP's coarser grid (PRECFOCK = Fast), which by an estimate puts about 1% of such cases off by 0.02 to 0.05 eV, or over 10% of a small value.", "search": "Paths were searched with the potential PET-MAD (PET-MAD-S 1.6, learned from r²SCAN without spin), with D3(BJ) added. From 1 choice of reacting atoms it relaxed 112 poses with the bonds half made, tried to climb from 17 of them to saddles, and drove the bonds from 10 other starts, and found 6 paths, repeats included. One of the lowest paths was then tried in DFT. Each saddle has a negative curvature in DFT, and was followed down on both sides. A lower path, or another reaction altogether, may exist. Any barrier between the gas and the path's start wasn't searched for in DFT. Beside those counts, a second search from 40 new starts, with another learned potential, offered DFT one further path. The path that is given came from it. The lowest product was also sought by a second search, from new starts.", "clusters": "A value “on a cluster” is the slab's in HSE06-D3(BJ), plus the named method's less HSE06-D3(BJ)'s on CH12ClSi4, which is cut from each structure around the reacting atoms, with H on its 7 cut bonds. A gas is its own cluster. Those runs are PySCF's, all-electron and scalar-relativistic (X2C), with density fitting and no counterpoise correction. The functionals are in x2c-TZVPPall with added diffuse functions, and the VV10 and rVV10 terms are evaluated on densities that were converged without them. CCSD(T) is on restricted Hartree–Fock orbitals in x2c-TZVPPall, with a frozen core, and without the empty natural orbitals that MP2 and HSE06 hardly fill. MP2 adds those orbitals and the step to x2c-QZVPPall with diffuse functions, without extrapolating. Whatever the cluster leaves out, such as most of a molecule's binding by dispersion, stays the hybrid's. As a test of the cut, the change from r²SCAN+rVV10 to HSE06-D3(BJ) in the barrier differs by 0.05 eV between cluster and slab, or 20% of that value. In six steps of deposition, ωB97M-V's values on a cluster lay a mean 0.07 eV (6%) from its values on the whole slab in our DFT code, mostly binding more, and 0.19 eV (25%) for one adsorption.", "zero_point_terms": "They are harmonic, from the vibrations of 11 atoms at and around the reacting bonds, with all the others held. DFT's are from central differences of 0.03 Å, which soften the turning of an X–H, so that a free H₂'s or HF's reads up to about 200i cm⁻¹. "}, "known_errors": ["For five abstractions of H from silanes and germane by H or Br atoms in the gas, whose measured activation energies are 0.03 to 0.22 eV, r²SCAN+rVV10 and HSE06-D3(BJ) gave no barrier, and CCSD(T) on r²SCAN+rVV10's paths was 67% too low, so all missed our mark. These checks, and any counts of repeated searches, are from calculations in our DFT code, another code. The quickest 26 of 28 steps that were searched afresh in both codes had the same sort of outcome, though in one a search found only a part of the path. Their r²SCAN+rVV10 barriers and other energies differed by a mean 0.018 eV (under 2%), and by at most 0.05 eV but for two reaction energies (0.13 and 0.28 eV), whose searches probably found different products. The other 2 weren't compared.", "In a random 44 steps with a whole barrier, a harder search from another seed moved that by a mean 0.04 eV (3%), and lowered no highest saddle by over 0.05 eV, but in two it found only a barrier 0.3 or 0.5 eV (5 or 48%) higher. Of eight with a partial or stray path, it lowered one by 1.05 eV (75% of those barriers' mean). Of 11 with no barrier, it gave a saddle in one. ", "Energies are electronic ones, extrapolated to no smearing, with no zero-point, thermal or entropy terms and no spin–orbit coupling. They hold for this slab and coverage, and the slab's size wasn't varied for this case."], "doubts": ["Semilocal DFT spreads an unpaired electron too widely, which usually lowers a radical's barriers, and can remove them."], "reacting_bonds": {"mechanism_searched": "The reacting Si atom takes Cl from the molecule, whose rest leaves as a radical. Its taking H instead wasn't searched, and may be easier.", "site_and_mechanism": "directly", "bonds_to_form": ["Si49–Cl88"], "bonds_to_break": ["Cl88–C84"]}, "outcome": "One saddle was found on the path.", "values": [{"quantity": "barrier", "definition": "The energy of the saddle less that of the path's start.", "eV": {"r²SCAN+rVV10": 0.24, "CCSD(T) on a cluster": 0.54, "HSE06-D3(BJ)": 0.42, "rev-vdW-DF2": 0.21, "RPBE": 0.41, "ωB97M-V on a cluster": 0.56}, "agreement": "The slab's 3 methods with dispersion span 0.21 eV, or 88% of r²SCAN+rVV10's value.", "zero_point_term_to_add_eV": {"r²SCAN+rVV10": -0.06}}, {"quantity": "saddle's energy from the gas", "definition": "The energy of the saddle less that of the reactants apart. It's negative where the saddle lies below the gas's level.", "eV": {"r²SCAN+rVV10": 0.05, "CCSD(T) on a cluster": 0.32, "HSE06-D3(BJ)": 0.18, "rev-vdW-DF2": 0.0, "RPBE": 0.51, "ωB97M-V on a cluster": 0.34}, "agreement": "The slab's 3 methods with dispersion span 0.18 eV. RPBE, without dispersion, has the same sign as r²SCAN+rVV10.", "zero_point_term_to_add_eV": {"r²SCAN+rVV10": -0.05}}, {"quantity": "reverse barrier", "definition": "The energy of the saddle less that of the path's end.", "eV": {"r²SCAN+rVV10": 0.73, "CCSD(T) on a cluster": 0.98, "HSE06-D3(BJ)": 0.76, "rev-vdW-DF2": 0.49, "RPBE": 0.62, "ωB97M-V on a cluster": 1.0}, "agreement": "The slab's 3 methods with dispersion span 0.27 eV, or 37% of r²SCAN+rVV10's value.", "zero_point_term_to_add_eV": {"r²SCAN+rVV10": 0.12}}, {"quantity": "largest rise", "definition": "Each method's own largest rise from one state to a later one, between the reactants and the products, among the states that it calculated. In r²SCAN+rVV10 it's from the path's start to the saddle.", "eV": {"r²SCAN+rVV10": 0.24, "CCSD(T) on a cluster": 0.54, "HSE06-D3(BJ)": 0.42, "rev-vdW-DF2": 0.21, "RPBE": 0.51, "ωB97M-V on a cluster": 0.56}, "agreement": "The slab's 3 methods with dispersion span 0.21 eV, or 88% of r²SCAN+rVV10's value.", "zero_point_term_to_add_eV": {"r²SCAN+rVV10": -0.06}}, {"quantity": "adsorption energy", "definition": "The energy of the path's start less that of the reactants apart. It's negative where the gas binds, before it reacts. Only places near the reacting sites were searched.", "eV": {"r²SCAN+rVV10": -0.19, "CCSD(T) on a cluster": -0.21, "HSE06-D3(BJ)": -0.24, "rev-vdW-DF2": -0.21, "RPBE": 0.11, "ωB97M-V on a cluster": -0.22}, "agreement": "The slab's 3 methods with dispersion agree on the sign, and span 0.05 eV, or 26% of r²SCAN+rVV10's value. RPBE, without dispersion, has the opposite sign to r²SCAN+rVV10.", "zero_point_term_to_add_eV": {"r²SCAN+rVV10": 0.01}}, {"quantity": "reaction energy", "definition": "The energy of the products apart less that of the reactants apart. It's negative where the step releases energy. The surface after was relaxed from this path's end, and may not be in its lowest form.", "eV": {"r²SCAN+rVV10": -0.59, "CCSD(T) on a cluster": -0.55, "HSE06-D3(BJ)": -0.46, "rev-vdW-DF2": -0.38, "RPBE": -0.16, "ωB97M-V on a cluster": -0.55}, "agreement": "The slab's 3 methods with dispersion agree on the sign, and span 0.21 eV, or 36% of r²SCAN+rVV10's value. RPBE, without dispersion, has the same sign as r²SCAN+rVV10.", "zero_point_term_to_add_eV": {"r²SCAN+rVV10": -0.17}}, {"quantity": "reaction energy before anything leaves", "definition": "The energy of the path's end less that of the reactants apart.", "eV": {"r²SCAN+rVV10": -0.68, "CCSD(T) on a cluster": -0.66, "HSE06-D3(BJ)": -0.58, "rev-vdW-DF2": -0.49, "RPBE": -0.11, "ωB97M-V on a cluster": -0.66}, "agreement": "The slab's 3 methods with dispersion agree on the sign, and span 0.19 eV, or 28% of r²SCAN+rVV10's value. RPBE, without dispersion, has the same sign as r²SCAN+rVV10.", "zero_point_term_to_add_eV": {"r²SCAN+rVV10": -0.16}}, {"quantity": "desorption energy of what leaves", "definition": "The energy of the products apart less that of the path's end. It includes the surface's relaxation afterwards, and no barrier to it was searched for.", "eV": {"r²SCAN+rVV10": 0.1, "CCSD(T) on a cluster": 0.11, "HSE06-D3(BJ)": 0.12, "rev-vdW-DF2": 0.11, "RPBE": -0.06, "ωB97M-V on a cluster": 0.11}, "agreement": "The slab's 3 methods with dispersion agree on the sign, and span 0.02 eV. RPBE, without dispersion, has the opposite sign to r²SCAN+rVV10.", "zero_point_term_to_add_eV": {"r²SCAN+rVV10": -0.01}}], "rate_constants": {"about": "log₁₀ of rates in s⁻¹ over one saddle at one site, by harmonic transition-state theory. Each takes its method's energies, and r²SCAN+rVV10's quantum vibrations of the atoms that the zero-point terms cover, with those under 50 cm⁻¹ raised to that. The spread is that of the methods with dispersion. It isn't the whole error, since tunnelling, other paths, anharmonic motion and the other atoms' entropy are left out. None is given where a barrier is too low for the theory, or from a molecule that the method binds by under 3kT. They haven't been checked against measurements, and aren't rates of growth or etching.", "tables": [{"of": "From the gas over the saddle. It's for a free site and an ideal gas at 1 Torr, and holds while adsorbed molecules mostly desorb again. None is given where they would mostly fill the site.", "rates": [{"celsius": 25, "log10_per_second": {"r²SCAN+rVV10": 2.2, "CCSD(T) on a cluster": -2.5, "HSE06-D3(BJ)": -0.2, "rev-vdW-DF2": 3.0, "RPBE": -5.7, "ωB97M-V on a cluster": -2.8}, "spread_in_decades": 5.8}, {"celsius": 250, "log10_per_second": {"r²SCAN+rVV10": 2.6, "CCSD(T) on a cluster": 0.0, "HSE06-D3(BJ)": 1.3, "rev-vdW-DF2": 3.1, "RPBE": -1.9, "ωB97M-V on a cluster": -0.2}, "spread_in_decades": 3.3}, {"celsius": 600, "log10_per_second": {"r²SCAN+rVV10": 3.1, "CCSD(T) on a cluster": 1.5, "HSE06-D3(BJ)": 2.3, "rev-vdW-DF2": 3.4, "RPBE": 0.4, "ωB97M-V on a cluster": 1.4}, "spread_in_decades": 2.0}]}, {"of": "From the path's start over the saddle. The molecule can desorb instead, so this doesn't rank gases by how readily they react.", "rates": [{"celsius": 25, "log10_per_second": {"r²SCAN+rVV10": 9.0, "CCSD(T) on a cluster": 3.9, "HSE06-D3(BJ)": 5.9, "rev-vdW-DF2": 9.5, "RPBE": null, "ωB97M-V on a cluster": 3.5}, "spread_in_decades": 6.0}, {"celsius": 250, "log10_per_second": {"r²SCAN+rVV10": 10.4, "CCSD(T) on a cluster": 7.5, "HSE06-D3(BJ)": 8.6, "rev-vdW-DF2": 10.7, "RPBE": null, "ωB97M-V on a cluster": 7.3}, "spread_in_decades": 3.4}]}, {"of": "Backwards from the path's end over the saddle. The molecule can desorb instead, so this doesn't rank gases by how readily they react.", "rates": [{"celsius": 25, "log10_per_second": {"r²SCAN+rVV10": -3.4, "CCSD(T) on a cluster": -7.6, "HSE06-D3(BJ)": -3.9, "rev-vdW-DF2": 0.7, "RPBE": null, "ωB97M-V on a cluster": -7.9}, "spread_in_decades": 8.6}]}]}, "notes": ["A separate search over sites and conformers found no product of this equation alone that lies more than 0.05 eV below this path's."], "states": {"about": "All of these are r²SCAN+rVV10's, unless a key names another method. An atom's number is its place in the cell, and a bonded neighbour is any atom within about 1.3 times the sum of the covalent radii, which at a saddle can be a mere contact. Energies count from the surface before the step, with any arriving gas far away. An imaginary wavenumber is from DFT's curvature along a direction that the optimiser's model gave, so its size is roughly a lower limit. Stiff vibrations are the harmonic ones above 1300 cm⁻¹, of the atoms around the reacting bonds alone. An atom's moment is that within its Voronoi cell. A slab's gap and edges are those of the whole thin slab at its k-points, surface states and underside included, so they aren't the material's own. Those points omit Γ, so they can overstate even the slab's gap, and serve only to compare states. Where a molecule has no bound empty level, its LUMO is a state of its box. The dipole is the whole cell's, and is positive where its positive end is on top. Bader's charges are left out where their basins were doubtful, and on a slab with covalent bonds between like atoms, where their signs can mislead. Hirshfeld's are on another scale, and are usually several times smaller. ", "in_order": [{"state": "the surface before the step", "is": "a minimum", "stiff_vibrations_per_cm": [2150, 2152], "bonded_neighbours_Å": {"Si49": "Si58 2.33, Si56 2.33, Si46 2.33"}, "hirshfeld_charges_e": {"Si49": 0.02}, "moments_muB": {"cell": 1.0, "Si49": 0.66}, "gap_eV": {"r²SCAN+rVV10": 1.21, "HSE06-D3(BJ)": 1.57}, "band_edges_from_the_vacuum_eV": {"r²SCAN+rVV10": {"highest_filled": -5.07, "lowest_empty": -3.87}, "HSE06-D3(BJ)": {"highest_filled": -5.28, "lowest_empty": -3.71}}, "dipole_e_Å": -0.01}, {"state": "the arriving gas", "is": "a molecule of CH₃Cl", "lengths_Å": {"Cl88–C84": 1.78}, "stiff_vibrations_per_cm": [1367, 1470, 1471, 3061, 3165, 3166], "bonded_neighbours_Å": {"C84": "H85 1.09, H86 1.09, H87 1.09, Cl88 1.78", "Cl88": "C84 1.78"}, "hirshfeld_charges_e": {"C84": -0.07, "Cl88": -0.09}, "homo_lumo_gap_eV": {"r²SCAN+rVV10": 7.01, "HSE06-D3(BJ)": 7.53}}, {"state": "the path's start", "is": "a minimum", "energy_eV": -0.19, "lengths_Å": {"Si49–Cl88": 3.79, "Cl88–C84": 1.78}, "stiff_vibrations_per_cm": [1359, 1463, 1465, 2147, 2150, 3054, 3153, 3164], "bonded_neighbours_Å": {"Si49": "Si56 2.33, Si58 2.33, Si46 2.33", "C84": "H86 1.09, H87 1.09, H85 1.09, Cl88 1.78", "Cl88": "C84 1.78"}, "hirshfeld_charges_e": {"Si49": 0.02, "C84": -0.07, "Cl88": -0.05}, "moments_muB": {"cell": 1.0, "Si49": 0.64}, "gap_eV": {"r²SCAN+rVV10": 1.2, "HSE06-D3(BJ)": 1.56}, "dipole_e_Å": 0.12}, {"state": "the saddle", "is": "a saddle", "energy_eV": 0.05, "lengths_Å": {"Si49–Cl88": 2.45, "Cl88–C84": 2.02}, "angles_deg": {"C84–Cl88–Si49": 172}, "imaginary_wavenumber_per_cm": 319, "stiff_vibrations_per_cm": [1424, 1424, 2147, 2149, 3074, 3218, 3228], "bonded_neighbours_Å": {"Si49": "Si58 2.33, Si56 2.33, Si46 2.34, Cl88 2.45", "C84": "H86 1.08, H87 1.08, H85 1.08, Cl88 2.02", "Cl88": "C84 2.02, Si49 2.45"}, "hirshfeld_charges_e": {"Si49": 0.05, "C84": -0.08, "Cl88": -0.04}, "moments_muB": {"cell": 1.0, "Si49": 0.38, "C84": 0.3}, "gap_eV": {"r²SCAN+rVV10": 1.14, "HSE06-D3(BJ)": 1.42}, "dipole_e_Å": 0.18}, {"state": "the path's end", "is": "a minimum", "energy_eV": -0.68, "lengths_Å": {"Si49–Cl88": 2.09, "Cl88–C84": 3.61}, "stiff_vibrations_per_cm": [1385, 1388, 2150, 2152, 3096, 3278, 3285], "bonded_neighbours_Å": {"Si49": "Cl88 2.09, Si56 2.34, Si58 2.34, Si46 2.35", "C84": "H86 1.08, H87 1.08, H85 1.08", "Cl88": "Si49 2.09"}, "hirshfeld_charges_e": {"Si49": 0.1, "C84": -0.11, "Cl88": -0.08}, "moments_muB": {"cell": 1.0, "C84": 0.72}, "gap_eV": {"r²SCAN+rVV10": 2.08, "HSE06-D3(BJ)": 2.51}, "dipole_e_Å": -0.1}, {"state": "the surface after the step", "is": "a minimum", "lengths_Å": {"Si49–Cl88": 2.09}, "stiff_vibrations_per_cm": [2151, 2153], "bonded_neighbours_Å": {"Si49": "Cl88 2.09, Si56 2.34, Si58 2.34, Si46 2.35", "Cl88": "Si49 2.09"}, "hirshfeld_charges_e": {"Si49": 0.1, "Cl88": -0.09}, "gap_eV": {"r²SCAN+rVV10": 2.08, "HSE06-D3(BJ)": 2.52}, "band_edges_from_the_vacuum_eV": {"r²SCAN+rVV10": {"highest_filled": -5.47, "lowest_empty": -3.39}, "HSE06-D3(BJ)": {"highest_filled": -5.72, "lowest_empty": -3.2}}, "dipole_e_Å": -0.11}, {"state": "the leaving gas", "is": "a molecule of CH₃", "stiff_vibrations_per_cm": [1394, 1396, 3105, 3289, 3291], "bonded_neighbours_Å": {"C84": "H87 1.08, H86 1.08, H85 1.08"}, "hirshfeld_charges_e": {"C84": -0.12}, "moments_muB": {"molecule": 1.0, "C84": 0.74}, "homo_lumo_gap_eV": {"r²SCAN+rVV10": 3.83, "HSE06-D3(BJ)": 4.4}}]}, "structures": {"about": "Positions in Å of the reacting groups and the atoms that hold them, with the vacuum along +z. The minima and saddles are r²SCAN+rVV10's. The slab is periodic in its plane, so two bonded atoms may be printed a cell apart.", "the path's start": "Si46 5.77 2.71 12.97; Si49 5.77 4.12 14.82; Si56 3.84 5.43 14.88; Si58 7.69 5.43 14.88; C84 5.79 0.43 18.58; H85 6.58 -0.09 18.04; H86 5.98 0.41 19.65; H87 4.82 -0.01 18.35; Cl88 5.77 2.13 18.05", "the saddle": "Si46 5.76 2.72 12.97; Si49 5.76 4.14 14.82; Si56 3.83 5.44 14.87; Si58 7.69 5.44 14.87; C84 5.68 1.48 18.40; H85 6.15 0.60 17.99; H86 6.24 1.97 19.18; H87 4.62 1.37 18.60; Cl88 5.75 2.80 16.87", "the path's end": "Si46 5.77 2.71 12.97; Si49 5.77 4.13 14.84; Si56 3.83 5.45 14.86; Si58 7.70 5.45 14.86; C84 5.10 0.15 18.71; H85 5.57 -0.58 18.06; H86 5.70 0.79 19.33; H87 4.02 0.22 18.74; Cl88 5.76 3.00 16.60"}, "run_times": ["search for the step's paths with the learned potential PET-MAD and D3(BJ) (88 atoms): 1,653 s on 16 vCPUs (AMD EPYC).", "starts for a second search with the learned potential PET-MAD and D3(BJ) (88 atoms): 309 s on 8 vCPUs (AMD EPYC).", "searches for saddles and their ends with a learned potential, and not DFT (88 atoms): 67 s on one shared H100.", "single points on a second search's paths with the learned potential PET-MAD and D3(BJ) (88 atoms): 57 s on 4 vCPUs (AMD EPYC).", "search for the lowest product with the learned potential PET-MAD and D3(BJ) (88 atoms): 98 s on 16 vCPUs (AMD EPYC).", "first guesses at the step's saddles with the learned potential PET-MAD and D3(BJ) (88 atoms): 229 s on 16 vCPUs (Intel Xeon).", "relaxations with a learned potential, and not DFT (84 atoms): 10 s on one shared H100.", "checks of the proposed structures with the learned potential PET-MAD and D3(BJ) (88 atoms): 52 s on 8 vCPUs (AMD EPYC).", "single points of a molecule or a capped cluster in HSE06-D3(BJ), ωB97M-V, r²SCAN+rVV10, in a triple-zeta basis, in PySCF, 7 runs (4 to 18 atoms): 18 to 287 s each on 8 vCPUs (AMD EPYC, Intel Xeon).", "CCSD(T) of a molecule or a capped cluster in a triple-zeta basis, with MP2 in a quadruple-zeta one, in PySCF, 4 runs (13 to 18 atoms): 196 to 1,373 s each on 16 vCPUs (AMD EPYC, Intel Xeon).", "CCSD(T) of a molecule or a capped cluster in a triple-zeta basis, with MP2 in a quadruple-zeta one, in PySCF, 3 runs (4 to 14 atoms): 11 to 68 s each on 8 vCPUs (AMD EPYC, Intel Xeon)."]}